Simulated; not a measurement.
{"formula": "Y2V2O7", "space_group": "Fd-3m", "property": "quasiparticle band gap", "method": {"name": "G₀W₀ from r²SCAN, without phonons or spin–orbit coupling", "program": "VASP 6.6.1", "known_error": "In our tests on 16 magnetic insulators of 3d metals, G₀W₀ from r²SCAN missed the measured gap, mostly an optical one, by 0.35 eV on average and by 1.1 at worst, and was usually too narrow, but in one more, which r²SCAN leaves nearly without a gap, it was 2.3 eV too narrow."}, "notes": ["The remaining notes are on the crystal's structure and ground state.", "r²SCAN+U can choose the wrong magnetic order, or give one to a crystal that really has none.", "A U can give moments to a compound with one d electron that really has none, as it does the metal SrVO₃, and VO₂, whose ions really pair."], "caution": "The crystal's structure or ground state is in some doubt; see the notes after the results.", "structure": {"origin_choice": 2, "cell": {"a": 10.002}, "sites": [["Y", "16c", 0, 0, 0], ["V", "16d", 0.5, 0.5, 0.5], ["O", "8a", 0.125, 0.125, 0.125], ["O", "48f", 0.4201, 0.125, 0.125]], "relaxed_in": "r²SCAN+U (U = 1 eV on V)", "starting_structure": "a calculated one from the Materials Project"}, "values": {"band_gap_eV": null}, "ground_state": {"method": "r²SCAN+U", "program": "our DFT code", "energy_above_hull_meV_per_atom": 40, "band_gap_eV": 0.48, "magnetic_order": "ferromagnetic"}, "notes_on_the_results": {"notes": ["G₀W₀ gives no result, since VASP's run in r²SCAN ended with no gap, and so would screen the crystal as a metal.", "The remaining notes are on the crystal's structure and ground state.", "Learned potentials relaxed some other structures of this formula and put them higher, and DFT didn't calculate them, so one may still be lower."]}, "run_times": {"this_property": ["VASP, ground state for G₀W₀, unfinished (22 atoms, 4 k-points): 4.2 min on 16 vCPUs (Intel Xeon)."]}}